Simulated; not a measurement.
{"formula": "Nb2VFe", "space_group": "P4/mmm", "property": "magnetocrystalline anisotropy and orbital moments", "method": {"name": "r²SCAN with spin–orbit coupling, in the projected form, by second variation, summed by tetrahedra", "program": "dft", "known_error": "On 20 ferromagnetic metals in our tests, given their measured structures and orders, it had the measured easy direction for 16 and the anisotropy constant within a factor of two for 10, but another order can reverse its sign. r²SCAN has no unique form for spins that can tilt. On 60 random magnets with small cells, in the DFT code but with smearing, older PAW data and coarser k-meshes, the spin–orbit part in its multicollinear form, which we trust less, differed from the projected form's by a median of 21%, and had the other sign for 6. In the projected form, second variation came within 10% of self-consistent runs for 56 of the 58 of those that had both."}, "notes": ["The anisotropy is for 0 K, and includes the dipolar energy. We haven't tested the orbital moments against measurements.", "The remaining notes are on the crystal's structure and ground state.", "r²SCAN puts the magnetic metals Cr, Fe and Co too low in energy beside many of their compounds, so one that has been made can seem unstable, most of all where that element is among its competing phases.", "r²SCAN can give a metal moments that are too large, or that the real one lacks, and can choose the wrong order."], "values": {"anisotropy_constant_MJ_per_m3": -0.29, "anisotropy_energy_meV_per_magnetic_atom": -0.11, "easy_plane_at_right_angles_to": "c", "direction_is_clear_of_the_k_point_error": true, "orbital_moments_μB": {"spins along c": {"Fe": 0.034}, "spins along a": {"Fe": 0.033}}}, "structure": {"cell": {"a": 4.377, "c": 3.122}, "sites": [["Nb", "2e", 0, 0.5, 0.5], ["V", "1a", 0, 0, 0], ["Fe", "1c", 0.5, 0.5, 0]], "relaxed_in": "r²SCAN", "starting_structure": "a calculated one from the Alexandria database"}, "ground_state": {"method": "r²SCAN", "program": "dft", "energy_above_hull_meV_per_atom": 104, "magnetic_order": "antiferromagnetic"}, "notes_on_the_results": {"notes": ["In the calculated order, spins are parallel out to 3.12 Å, and opposed in all of the Fe–Fe pairs at 4.38 Å and in all at 5.38 Å. The real crystal's pattern can be another.", "Spin–orbit coupling is added to the collinear state by second variation. In r²SCAN the spin moments within atomic spheres are Fe ±1.63 μB.", "The spins lie in the plane at right angles to c. Along c they cost 0.109 meV per magnetic atom more, so K = −0.293 MJ/m³, to within about 0.013 from the k-points and how they are summed.", "In meV per magnetic atom, the energy along a less that along c is made of −0.121 from spin–orbit coupling in second variation with smearing, −0.001 from removing the smearing and +0.012 from the dipolar fields between the atoms (without a sample's shape). Half the change in each element's spin–orbit energy is Nb −0.117, V +0.004, Fe −0.004. That splits what two elements cause together equally between them, and would add up to the first part if second order were exact.", "Orbital moments are means over a site's atoms, projected on orthogonalised (Löwdin) atomic orbitals, in second variation, and positive where parallel to the atom's spin.", "The dipolar part is summed over the spin density of the run without spin–orbit coupling. It leaves out each atom's field on itself, taking an atom to be all the points that lie nearest to it. With touching spheres as the atoms, it would be +0.011 meV per magnetic atom, in place of +0.012.", "In its projected form, r²SCAN sees the spin density only along the direction that is being tested, so a tilt of the spins away from that direction has no exchange field.", "The finest k-mesh has 2,592 points. The directions' energies are summed on it by tetrahedra, which have no smearing but converge more slowly with the k-mesh. The density, the spin and orbital moments and the elements' shares have a Gaussian smearing of 0.1 eV. The PAW data and the cutoff, of 561 eV, are the defaults of the DFT code."]}, "run_times": {"this_property": ["r²SCAN single point (8 atoms, 324 k-points, spin-polarised): 28 s on 4 vCPUs (Intel Xeon).", "NumPy and SciPy, dipolar sum over the spin density: 6 s on 4 vCPUs (Intel Xeon).", "r²SCAN single point with force-theorem magnetic anisotropy, continued from the converged state (8 atoms, 324 k-points, 2,592-point k-mesh for the non-self-consistent bands, spin-polarised): 3.6 min on 4 vCPUs (Intel Xeon).", "Together these used 17 vCPU-minutes."]}}